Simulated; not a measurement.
{"formula": "Cd3MnS4", "space_group": "P-43m", "property": "refractive index and optical absorption", "method": {"name": "r²SCAN+rVV10 by independent particles, moved to HSE06's gap, without excitons, local fields, phonons or spin–orbit coupling", "program": "dft", "known_error": "We have no test on magnets, and in our tests on 54 other crystals with direct gaps over 1.2 eV, it missed the refractive index measured below the gap by 3% on average."}, "notes": ["In a magnet one shift for all transitions is crude, and those within an ion's own shell, which colour many such crystals, are missing. Its magnetic order, with its orbitals, has less symmetry than the given structure, and so adds to any difference between polarisations. Domains, or warmth, would average that part out.", "The onsets share the error of HSE06's gap. In our tests on eight chalcogenides of divalent manganese, HSE06 missed the measured gap by 0.3 eV on average, and was about 1 eV too narrow in the one oxide.", "The remaining notes are on the crystal's structure and ground state.", "Without a U, the gap in r²SCAN+rVV10 of a compound with moments on an open d shell can be several times too narrow.", "r²SCAN+rVV10 can choose the wrong magnetic order, or give one to a crystal that really has none."], "caution": "Some of these results are doubtful; see the notes after them.", "structure": {"cell": {"a": 5.778}, "sites": [["Cd", "3c", 0, 0.5, 0.5], ["Mn", "1a", 0, 0, 0], ["S", "4e", 0.2413, 0.2413, 0.2413]], "relaxed_in": "r²SCAN+rVV10", "starting_structure": "a calculated one, made by putting other elements into a structure from the Materials Project or the Crystallography Open Database and relaxing it with the learned potential PET-OMat"}, "values": {"refractive_index_at_long_wavelengths": 2.28, "electronic_permittivity": 5.19, "refractive_index_at_589_nm": 2.43, "abbe_number": null, "onset_of_direct_absorption_at_1_per_μm_eV": 2.38, "onset_above_band_gap_eV": 0.04, "onset_of_direct_absorption_at_10_per_μm_eV": 3.83, "direct_absorption_at_589_nm_per_μm": 0, "efficiency_of_an_ideal_solar_cell_0.5_μm_thick_by_direct_absorption_percent": 14.2}, "ground_state": {"method": "r²SCAN+rVV10", "program": "dft", "energy_above_hull_meV_per_atom": 13, "magnetic_order": "antiferromagnetic"}, "notes_on_the_results": {"notes": ["Every transition is moved up by 0.80 eV, which makes the least direct gap 2.34 eV, as in HSE06. That is also its band gap.", "The transition across r²SCAN+rVV10's least direct gap is allowed: its Kane energy 2|p|²/m is 3.10 eV, as a mean over polarisations. That is summed over the 2 transitions within about 0.03 eV of the lowest.", "Some polarisation reaches 1 per μm at 2.36 eV, and at 2.56 eV all of them do, a spread of 0.20 eV.", "Up to 9 eV, the mean ε₂, smoothed by 0.1 eV, has peaks of 6.6 at 5.8 eV, 6.8 at 7.2 eV and 7.2 at 8.1 eV.", "The mean index rises by 0.1682 from 656 to 486 nm, for an Abbe number of 8.5, which doesn't count, since the crystal absorbs at or near those wavelengths.", "Sunlight (AM1.5G) offers 8.4 mA/cm² above the band gap of 2.34 eV, of which a film 500 nm thick on a mirror, with no reflection at its front, absorbs 7.6. With only the radiative loss of a perfect absorber with that gap, a film's efficiency would be 14.2%.", "The order of its spins splits polarisations that the given structure makes alike, so the spread of the onsets is unsure, and the birefringence may owe something to that order."]}, "run_times": {"this_property": ["HSE06 single point (16 atoms, 16 k-points, spin-polarised): 24 s on 16 vCPUs (AMD EPYC).", "r²SCAN+rVV10 single point with independent-particle optics (16 atoms, 128 k-points, 180 bands, k·p interpolation between the k-points, spin-polarised): 93 s on 16 vCPUs (Intel Xeon).", "r²SCAN+rVV10 single point with independent-particle optics (16 atoms, 128 k-points, 1 k-point for the optics, 38 empty bands, spin-polarised): 27 s on 16 vCPUs (Intel Xeon).", "Together these used 38 vCPU-minutes."]}}